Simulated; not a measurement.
{"formula": "TiNbMn2", "space_group": "P4/mmm", "property": "optical response and colour of a metal", "method": {"name": "r²SCAN", "program": "dft", "known_error": "In our tests on 21 metals, its reflectance near 633 nm missed the measured one by 4 percentage points in the median, but by 19 to 28 in copper, TiN and AuAl₂, and in an earlier test by 38 in VN."}, "notes": ["The spectrum is that of independent particles, without local fields or spin–orbit coupling. The free electrons' damping isn't calculated, but taken as 0.1 eV. The transitions between bands are smeared by 0.1 eV, and their lifetimes, which would smooth peaks and dips, are left out.", "A reflectance is a flat surface's at normal incidence, and the colour is that of its mirror reflection in daylight. They and ε are means over polarisations. The film is free-standing and has that mean ε, and the sunlight is AM1.5G. The sphere is far smaller than the wavelength, and a value for a range is a mean over photon energy.", "These are the figures of the magnetic order that is given, and can change much with that order. The plasma energy and colour can be far off if the moments are false.", "The lowest plasmon is taken as the first energy at which ε₁ rises through zero with an ε₂ under 2, or under 5 if that zero is sharp. The strongest peak of energy loss can lie far higher. Over 8 eV ε₁ often grazes zero, so the plasmon can be many eV wide, and another zero could have counted. Its energy hasn't been tested against measurement.", "The remaining notes are on the crystal's structure and ground state.", "r²SCAN can give a metal moments that are too large, or that the real one lacks, and can choose the wrong order."], "values": {"unscreened_plasma_energy_of_free_electrons_eV": 5.55, "least_unscreened_plasma_energy_over_polarisations_eV": 5.47, "polarisation_of_plasmon_and_onset": "none, as they are those of the mean ε", "lowest_plasmon_eV": 10.79, "interband_onset_eV": null, "reflectance_percent": {"450 nm": 59, "550 nm": 58, "633 nm": 55, "650 nm": 54}, "permittivity_at_633_nm": {"ε1": 17, "ε2": 29}, "interband_ε2": {"0.5 eV": 35, "0.75 eV": 28, "1 eV": 16, "1.25 eV": 19, "1.5 eV": 21, "2 eV": 29, "3 eV": 31, "5 eV": 14}, "colour_CIELAB": {"L*": 80, "a*": -2, "b*": -1, "C*": 2}, "sunlight_absorbed_by_an_opaque_piece_percent": 42, "daylight_through_a_10_nm_film_percent": 12, "width_of_hyperbolic_range_eV": 0.0, "absorption_of_a_small_sphere_in_water_um2_per_um3": {"400 to 700 nm": 7.3, "700 to 1350 nm": 5.0}, "mean_interband_ε2_from_800_to_2500_nm": 22}, "structure": {"cell": {"a": 3.02, "c": 6.022}, "sites": [["Ti", "1a", 0, 0, 0], ["Nb", "1b", 0, 0, 0.5], ["Mn", "2h", 0.5, 0.5, 0.2487]], "relaxed_in": "r²SCAN", "starting_structure": "a calculated one from the Open Quantum Materials Database"}, "ground_state": {"method": "r²SCAN", "program": "dft", "energy_above_hull_meV_per_atom": 50, "magnetic_order": "ferrimagnetic"}, "notes_on_the_results": {"notes": ["The free electrons' plasma energy is 5.55 eV (5.6 across c and 5.5 along c). The mean ε₁ first rises through zero at 1.09 eV, but with an ε₂ of 19 that is too damped to count as a plasmon. The lowest zero that is sharp, or has little loss, is the plasmon at 10.79 eV.", "Up to 8 eV, the mean ε₂ of the transitions between bands has local peaks of 34 at 2.3 eV and 23 at 4.5 eV. It is already over 1 at 0.3 eV, the lowest energy that is looked at, so no onset is given. A clear window, in which it stays under 1 just above the plasmon, is looked for only where the plasmon lies under 5 eV.", "Between 0.5 and 5 eV, a small sphere of it in water absorbs with its most prominent peak at 1.07 eV, where its cross-section for each volume is 6.1 μm² per μm³ and ε is −2.9 + 19i for the polarisation that absorbs most. By 5 eV that cross-section has risen further, to 28. The sphere's plasmon needs ε₁ near −3.5 and a small ε₂.", "From 2.98 eV to 3.05 eV, ε₁ is negative for one polarisation and positive for another. But to count as hyperbolic it has to be larger in size than ε₂ in both, and no such range is 0.05 eV wide. Within that stretch it comes nearest at 3.01 eV, where ε is −0.98 + 31i across c and 1.0 + 31i along c.", "The remaining notes are on the crystal's structure and ground state.", "Another structure of this formula, one built by analogy with a form of TiTaMn₂, in space group Fm-3m, lies 14 meV per atom below the crystal."]}, "run_times": {"this_property": ["r²SCAN single point with independent-particle optics (4 atoms, 3,872 k-points, 968-point k-mesh for the optics, 67 bands, k·p interpolation between the k-points, spin-polarised): 2.2 min on 4 vCPUs (Intel Xeon)."]}}